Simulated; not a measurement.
{"step": "SiIN(C(CH3)(NCH3))(CH3)* → Me-amd* + SiI*", "abbreviations": {"Me-amd": "N,N'-dimethylacetamidinate, C4H9N2"}, "face": "IrSi(011)", "about": "Part of a network of reactions for the thermal atomic layer deposition of IrSi on itself. The slab was cut from the crystal at rev-vdW-DF2's lattice (a = 5.556, b = 3.295, c = 6.265 Å), and is 7.4 Å thick, with its lowest 50% of atoms held and Si outermost. In rev-vdW-DF2 it had the lowest surface energy, by only 1 to 3%, of 38 endings of 9 low-index faces that aren't polar, each in its smallest cell, at chemical potentials midway between those of the film's equilibria with its two neighbouring solids. In rev-vdW-DF2's tests of this slab with Cl, CO and an adatom, a finer k-mesh than the energies' moved an energy of adsorption by up to 0.03 eV (1.6%), and more held layers by 0.07 eV (4.1%), where the percentages are of those energies' mean size.", "method": "Plane-wave PAW DFT in our DFT code. rev-vdW-DF2 made the structures and vibrations, from starts that learned potentials proposed, and r²SCAN+rVV10, optB88-vdW and RPBE are single points on those structures. optB88-vdW is close kin to rev-vdW-DF2, so their agreement shows little, and RPBE has no dispersion, so it binds large fragments too weakly. A star marks what is adsorbed. Each fragment is alone in its cell on a clean face, where a film that grows is crowded and rough. Energies are electronic, with no zero-point energy unless they say so. The slab is Ir48Si48, with its lowest 48 atoms held, in a cell of 1.57 nm² by 25 Å, with a dipole correction. Its k-mesh is 2×2 shifted for structures and 2×2 shifted for energies, which are extrapolated from a Gaussian smearing of 0.2 eV. Each energy had a search for lower electronic states. rev-vdW-DF2's also tested for a magnet, and the other methods have spin only where it found one. Wavenumbers are with the slab held still, so by the reduced mass the stretch of a bond to one of its atoms is too low, by up to about half where that atom is much the lighter. Reactants and products are each at their lowest found, and apart, from runs that aren't among those timed here. Atoms count as bonded within 1.22 times the sum of their covalent radii plus 0.1 Å, and hollows of different stacking aren't told apart.", "search": "The learned potential PET-MAD began 18 scans and 40 guesses with the bonds half made, and refined the lowest, which it also tried at 24 other places. Another learned potential climbed from 32 copies of the lowest tops. DFT tried 3 of the lowest paths, and a lower one may exist. Moves between sites and conformers are taken to be faster than the step. One calculator jumped between all these structures, which is the likely cause of any warning on its trajectory's energy.", "known_errors": ["Against 15 barriers of small molecules on Ru, Rh, Ir and NiAl, derived from measurements (three are those of functionals that match molecular beams, one of them RPBE), the mean absolute error was 0.41 eV (46% of the mean size) in rev-vdW-DF2, 0.50 (55%) in r²SCAN+rVV10, 0.35 (39%) in optB88-vdW and 0.16 (18%) in RPBE. On average rev-vdW-DF2 put the 7 from the gas 0.56 eV (77%) too low, the 5 splittings on the surface 0.29 eV (31%) too low and the 3 recombinations 0.28 eV (22%) too high. In rev-vdW-DF2, 29 differences between them of over 0.2 eV (0.87 on average) were 58% off, and 86% had the right sign. So rev-vdW-DF2 missed our pass mark (0.2 eV and 25%, with differences under 50% off and 85% right in sign). RPBE met it. Trends between faces are barely tested. No measured case had a halogen, a precursor or a large ligand, or was on Mo or a silicide.", "A random 162 steps were searched again on PET-MAD alone, about three times as hard and from another seed. In rev-vdW-DF2 its top was over 0.1 eV lower (about 14% of a typical barrier) in 24, and that much higher in 11. Only 10 of the lower ones were converged saddles that lead to the products, and those were at most 0.5 eV lower.", "As a test of the program alone, VASP made r²SCAN+rVV10 single points on the same structures for 1099 steps of smaller fragments without spin. Its barriers differed from our DFT code's by a mean 0.004 eV (0.6% of their mean size), and by at most 0.03."], "outcome": "The top is a saddle that was converged on DFT's forces, with a negative curvature along its mode. DFT relaxations from its two sides gave the structures before and after it. Those could stop at 0.05 eV/Å, so either may be a shelf and no true minimum.", "top_above_the_reactants_eV": {"rev-vdW-DF2": 0.71, "r²SCAN+rVV10": 0.94, "optB88-vdW": 0.7, "RPBE": 0.9, "range": "0.24 eV, 30% of their mean size (0.24 eV without RPBE)"}, "reaction_energy_eV": {"rev-vdW-DF2": 0.41, "r²SCAN+rVV10": 0.52, "optB88-vdW": 0.43, "RPBE": 0.3, "range": "0.22 eV, 53% of their mean size (0.11 eV without RPBE)", "signs": "agree"}, "rates": {"about": "By transition-state theory, at kT/h over the highest in free energy of the top and the two sides, with no tunnelling, diffusion or count of equivalent paths. Where two fragments meet, a constant is per site, and is to be multiplied by both coverages. The adsorbate's atoms vibrate harmonically on a rigid slab, with imaginary modes and those under 50 cm⁻¹ raised to that, which understates the entropy of what is loosely bound.", "°C": [200, 300, 400], "forward": {"rev-vdW-DF2_zero_point_change_to_the_top_eV": -0.06, "rev-vdW-DF2_prefactor_over_the_top_at_300_°C_per_s": "8.8e+12", "log10_rate_constant_per_s": {"rev-vdW-DF2": [6.0, 7.2, 8.1], "r²SCAN+rVV10": [3.4, 5.2, 6.4], "optB88-vdW": [6.1, 7.3, 8.2], "RPBE": [3.9, 5.5, 6.7], "range": [2.7, 2.1, 1.8], "range_without_RPBE": [2.7, 2.1, 1.8]}}, "backward": {"rev-vdW-DF2_zero_point_change_to_the_top_eV": -0.03, "rev-vdW-DF2_prefactor_over_the_top_at_300_°C_per_s": "3.7e+12", "log10_rate_constant_per_s": {"rev-vdW-DF2": [9.7, 10.3, 10.6], "r²SCAN+rVV10": [8.3, 9.1, 9.7], "optB88-vdW": [10.0, 10.5, 10.8], "RPBE": [6.5, 7.6, 8.3], "range": [3.5, 2.9, 2.5], "range_without_RPBE": [1.7, 1.4, 1.1]}}}, "in_rev-vdW-DF2": {"apart": {"SiIN(C(CH3)(NCH3))(CH3)*": "N to 1 Si; Si to 2 Ir", "Me-amd*": "N to 1 Si (×2)", "SiI*": "Si to 2 Ir; I to 1 Si"}, "along_the_path": {"before": {"eV_against_the_top_on_the_structures_mesh": -0.57, "parting_N11–Si16_Å": 1.83, "bonded": "N to 1 Si; Si to 2 Ir; I to 1 Si"}, "top": {"eV_against_the_top_on_the_structures_mesh": 0.0, "parting_N11–Si16_Å": 2.44, "bonded": "N to 1 Si; N to 1 Ir; Si to 2 Ir; I to 1 Si"}, "after": {"eV_against_the_top_on_the_structures_mesh": -0.03, "parting_N11–Si16_Å": 2.92, "bonded": "N to 1 Si; N to 1 Ir; Si to 2 Ir; I to 1 Si"}}, "at_the_top": {"bonds_to_the_slab_Å": {"N5–Si(s)": [1.81], "N11–Ir(s)": [2.41], "Si16–Ir(s)": [2.34, 2.4], "I17–Si(s)": [2.58]}, "own_bonds_Å": {"C1–N5": 1.47, "N5–C6": 1.34, "C6–C7": 1.5, "C6–N11": 1.35, "N11–C12": 1.47}, "bader_charge_e": -0.14, "bader_charges_e": {"C1": 0.32, "N5": -1.42, "C6": 0.99, "C7": 0.02, "N11": -1.09, "C12": 0.31, "Si16": 0.94, "I17": -0.46}, "work_function_eV": {"clean": 4.95, "with_it": 4.15}, "d_band_centre_of_the_bonded_atoms_when_clean_eV": -2.12, "largest_move_of_a_slab_atom_Å": 0.17, "wavenumbers_cm-1": "81i 32 41 59 87 97 104 114 128 183 198 214 235 249 262 309 333 348 389 522 562 604 820 949 1003 1020 1079 1092 1111 1131 1165 1341 1367 1372 1399 1417 1419 1427 1442 1451 1456 1491 2905 2930 2953 2968 2996 2999 3001 3008 3084", "structure_Å": "C1 0.00 0.00 2.64; H2 -0.81 0.02 1.90; H3 -0.25 -0.76 3.39; H4 0.06 1.00 3.10; N5 1.24 -0.33 1.93; C6 2.41 -0.50 2.57; C7 2.51 -0.29 4.05; H8 2.88 -1.20 4.53; H9 3.24 0.51 4.27; H10 1.55 -0.02 4.49; N11 3.49 -0.89 1.85; C12 4.78 -0.86 2.55; H13 4.79 -1.53 3.43; H14 5.03 0.16 2.87; H15 5.55 -1.19 1.85; Si16 2.95 -3.19 1.25; I17 0.14 -4.02 2.73; Si(s) 1.22 -0.45 0.12; Ir(s) 3.58 -0.19 -0.46; Ir(s) 1.91 -2.69 -0.79; Ir(s) 3.97 -4.57 -0.43; Si(s) -0.04 -3.87 0.15"}}, "run_times": ["a search for a fragment's poses with the learned potential PET-MAD (113 atoms): 1,057 s on 16 vCPUs (AMD EPYC).", "a search for a step's saddles with the learned potential PET-MAD (113 atoms): 1,630 s on 16 vCPUs (Intel Xeon).", "rev-vdW-DF2 search for a saddle and its ends in our DFT code, with the learned potential PET-MAD choosing the steps (113 atoms): 1,094 s on 16 vCPUs (AMD EPYC).", "rev-vdW-DF2 relaxation of a slab in our DFT code (96 atoms): 55 s on 16 vCPUs (AMD EPYC).", "rev-vdW-DF2 single point on a slab in our DFT code, with a search for lower electronic states, 3 runs (96 to 113 atoms): 29 to 281 s each on 16 vCPUs (AMD EPYC).", "r²SCAN+rVV10 single point on a slab in our DFT code, with a search for lower electronic states, 2 runs (96 to 113 atoms): 116 to 243 s each on 16 vCPUs (AMD EPYC, Intel Xeon).", "optB88-vdW single point on a slab in our DFT code, with a search for lower electronic states, 2 runs (96 to 113 atoms): 31 to 43 s each on 16 vCPUs (AMD EPYC).", "RPBE single point on a slab in our DFT code, with a search for lower electronic states, 2 runs (96 to 113 atoms): 21 to 69 s each on 16 vCPUs (AMD EPYC, Intel Xeon).", "searches for saddles and their ends with a learned potential, and not DFT (113 atoms): 32 s on one shared H100.", "rev-vdW-DF2 force constants of an adsorbate by finite differences in our DFT code, 3 runs (113 atoms): 1,478 to 1,885 s each on 16 vCPUs (Intel Xeon)."]}